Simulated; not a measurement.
{"formula": "Hf2TiN2", "space_group": "C2/m", "property": "dilute substitutional solute", "of": {"solute": "Zr"}, "method": {"name": "r²SCAN supercell, relaxed in a fixed cell and corrected for its strain", "program": "dft", "known_error": "In pure non-magnetic metals, plain r²SCAN missed 22 measured heats of solution by 0.13 eV on average and up to 0.5, 32 changes of volume by 0.6 Å³ and up to 3.8, with transition metals' the worst, and 18 bindings with a vacancy by 0.07 eV and up to 0.2, and all three heats at saturation were 0.3 to 0.7 eV too high; no compound was checked."}, "notes": ["One atom of Zr took the place of one of Hf or Ti or N in a supercell of 60 atoms that repeats every 9.3 Å, and the atoms were relaxed in the fixed cell. Each of five unlike sites was calculated.", "An element's sites are numbered in the order in which the structure lists them.", "The values leave out spin–orbit coupling."], "values": {"replaces": "Hf", "site": ["Hf", "4i", 0.3258, 0, 0.8957], "heat_of_solution_from_its_element_eV": -0.46, "chemical_potential_of_the_replaced_atom_for_that_heat_from_its_element_eV": -0.37, "heat_of_solution_at_saturation_eV": -0.07, "change_of_volume_Å3_per_solute_atom": 1.2}, "structure": {"cell": {"a": 10.046, "b": 4.618, "c": 6.15, "beta": 114.09}, "sites": [["Hf", "4i", 0.0182, 0, 0.2659], ["Hf", "4i", 0.3258, 0, 0.8957], ["Ti", "4i", 0.3525, 0, 0.3972], ["N", "4i", 0.1696, 0, 0.0856], ["N", "4i", 0.4943, 0, 0.7496]], "relaxed_in": "r²SCAN", "starting_structure": "a calculated one from the Alexandria database"}, "ground_state": {"method": "r²SCAN", "program": "dft", "energy_above_hull_meV_per_atom": 28, "magnetic_order": "none"}, "notes_on_the_results": {"notes": ["Its heat of solution on Hf2 is −0.46 eV, counted from ω-Zr (space group P6/mmm, lower in r²SCAN than its usual form), so dissolving it gives off heat. By these energies the host lies above a mixture of other phases, and so can't grow in equilibrium. The conditions that those would set stand in for its growth, and of them the one that favours the solute most is taken, with a chemical potential, counted from the element at 0 K, of −0.37 eV for Hf, in equilibrium with solid Hf₃N₂ from the Materials Project and solid HfN from OQMD. The heat would be −0.41 eV on Hf1, 0.22 eV on Ti, 7.09 eV on N2 and 7.89 eV on N1, in the growth that favours each. So those differences needn't be site preferences. The Zr prefers the site of Hf2 to that of Ti by 0.68 eV where the host is grown poorest in Hf or Ti or N. At saturation the heat on Hf2 is −0.07 eV, with chemical potentials, counted from the elements at 0 K, of −0.19 eV for Zr and −0.18 eV for Hf, in equilibrium with solid Hf₃N₂ from the Materials Project, solid Zr₂N from the Materials Project and solid HfZrN₂ from Alexandria. That heat depends on how stable solid HfZrN₂ really is, for which only a predicted structure was used. With little or no cost even then, it may dissolve far beyond the dilute limit, or form a compound that isn't listed. The host lies 28 meV per atom above its competing phases of other formulas, and is taken as level with them for the chemical potentials, which is a convention: setting them by the host and some of those phases could move a heat by many times that much.", "With the Zr on Hf2, relaxing moves the nearest atoms: 5 N by 0.03 Å outwards. The Zr stays on the site, and as nearest neighbours has 5 N at 2.23 to 2.34 Å. By the cell's stress and the host's bulk modulus, each atom of Zr would swell the crystal by 1.2 Å³, or 9% of a mean atom's volume. The Zr has next to no moment.", "On Hf1 the Zr would change the volume by +1.1 Å³, and has 4 N at 2.25 to 2.34 Å. On Ti it would change the volume by +5.8 Å³, and has 3 N at 2.15 to 2.20 Å. On N2 it would change the volume by +17.7 Å³, ends 0.95 Å off the site, and has 2 Ti at 2.23 to 2.62 Å, 1 N at 2.27 Å and 1 Hf at 2.45 Å. On N1 it would change the volume by +22.3 Å³, ends 1.62 Å off the site, and has 1 Ti at 2.17 Å and 1 Hf at 2.28 Å.", "No site between the atoms was calculated. Each cell was relaxed again after the Zr had been pushed 0.3 Å off its place, so that no symmetry could hold it. That gained no more than 0.02 eV. A lower form may still have been missed. Zero-point motion and the entropy of vibrations are left out."]}, "run_times": {"this_property": ["Choice of a supercell: 3 s on 16 vCPUs (AMD EPYC).", "r²SCAN single point (10 atoms, 1,134 k-points): 52 s on 16 vCPUs (AMD EPYC).", "r²SCAN single point, 12 runs: from 39 s (10 atoms, 1,134 k-points) to 6.2 min (60 atoms, 189 k-points) on 16 vCPUs, summing to 32 min.", "r²SCAN relaxation in a fixed cell, 15 runs (60 atoms, 3×3×3 k-mesh): from 51 s (4 steps) to 3.3 min (14 steps) on 16 vCPUs, summing to 24 min.", "Together these used 15 vCPU-hours.", "Its runs, timed or not, include those on the perfect crystal, but not any shared ones behind its elements' energies and its competing phases."]}}